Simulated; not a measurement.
{"formula": "CdPdF6", "space_group": "R-3", "property": "point defect", "of": {"defect": "F vacancy"}, "method": {"name": "HSE06 supercell at one k-point, with the atoms held where r²SCAN left them after a search in PBEsol, and corrected for its size", "program": "VASP 6.6.1, with our DFT code for the band gap and the permittivities, and pydefect 0.10.1 for the correction", "known_error": "Seven anion vacancies' levels were 0.5 eV from measured ones on average."}, "notes": ["Charges from +1 to −1 were calculated, in a supercell of 64 atoms whose images lie 10.2 Å apart. There, at one mean-value k-point, away from Γ, VASP relaxed seven defect structures with PBEsol, and then, with r²SCAN, the best at each charge that the defect held. A relaxation stops, often at its first step in the second functional, once it is predicted to gain under 4 meV more in the first or 8 meV in the second, and that gain is counted. One that runs out of steps may have up to 50 meV left. The size correction (after Kumagai and Oba) uses a static permittivity of 5.4 to 6.2 by axis.", "The remaining notes are on the crystal's structure and ground state.", "In our tests on compounds of Rh, Ir, Pd, Pt or Au with oxygen or a halogen, the gap in r²SCAN was typically 30 to 50% narrower than HSE06's, which may itself be too wide."], "caution": "Some of these results are doubtful; see the notes after them.", "values": {"host_band_gap_eV": 4.08, "stable_charges": [1, 0, -1], "transition_levels": [{"charges": "+1/0", "above_valence_band_eV": 1.25, "below_conduction_band_eV": 2.83}, {"charges": "0/-1", "above_valence_band_eV": 3.87, "below_conduction_band_eV": 0.21}]}, "structure": {"cell": {"a": 5.085, "c": 14.476}, "sites": [["Cd", "3a", 0, 0, 0], ["Pd", "3b", 0, 0, 0.5], ["F", "18f", 0.0217, 0.3673, 0.0892]], "relaxed_in": "r²SCAN", "starting_structure": "a calculated one from the Materials Project"}, "ground_state": {"method": "r²SCAN", "program": "our DFT code", "energy_above_hull_meV_per_atom": 0, "magnetic_order": "none"}, "notes_on_the_results": {"notes": ["VASP then ran HSE06 on three of the defect's structures and on the perfect cell, with the atoms held. Those are the states that were stable in r²SCAN or might become so, and the hybrid hasn't tested any other charge. The valence-band top is the perfect cell's highest level, moved by r²SCAN's step from its k-point to the true top, and the gap of 4.1 eV is HSE06's by our DFT code.", "As the Fermi level rises through the gap, the defect's charge goes from +1 to 0, then −1. (+1/0) lies 1.25 eV above the valence-band top and 2.83 eV below the conduction-band bottom. (0/−1) lies 3.87 eV above the valence-band top and 0.21 eV below the conduction-band bottom.", "Counting from the valence-band top, the study from r²SCAN's energies, in the same gap, has (+1/0) at 1.56 eV; (0/−1) at 3.68 eV.", "At a charge of +1, its nearest Pd (at first 1.92 Å away) moves about 0.1 Å outwards, and its nearest Cd (at first 2.23 Å away) moves about 0.35 Å outwards. At a charge of 0, with one unpaired electron and 73% of the atoms' spin on one Pd, its nearest Pd (at first 1.92 Å away) moves by under 0.05 Å on average, and its nearest Cd (at first 2.23 Å away) moves about 0.3 Å outwards. At a charge of −1, its nearest Pd (at first 1.92 Å away) moves about 0.4 Å inwards, and its nearest Cd (at first 2.23 Å away) moves about 0.4 Å inwards.", "At a charge of +1, HSE06 leaves a force of 0.9 eV/Å, net of any in the perfect cell, on an atom, so that state might gain up to some tenths of an eV by relaxing.", "In the study in r²SCAN, the last electron at a charge of −1 is bound hardly more deeply, if at all, than one that traps itself in the perfect crystal, which gains 0.93 eV with its self-interaction avoided. So it may belong or pass to the host, and that charge may not be stable. In such a compound of Pd, HSE06's gap may be too wide as well as too narrow, and the levels' depths err with it."]}, "run_times": {"this_property": ["Our DFT code, r²SCAN single point (8 atoms, 98 k-points): 5 s on 4 vCPUs (Intel Xeon).", "Our DFT code, HSE06 single point with band energies (8 atoms, 98 k-points, bands at 1 k-point): 40 s on 16 vCPUs (Intel Xeon).", "Our DFT code, r²SCAN single point with band energies (8 atoms, 196 k-points, bands at 4 k-points): 10 s on 4 vCPUs (Intel Xeon).", "Our DFT code, r²SCAN DFPT Γ-point phonons, permittivity and Born charges with their ground state (8 atoms, 162 k-points, further k-points of its own for the field's response): 20 s on 16 vCPUs (Intel Xeon).", "pydefect, finite-size charge corrections, 8 runs: 2 to 4 s each on 4 vCPUs, summing to 22 s.", "Its runs, timed or not, include those on the perfect crystal, and the semilocal search for the defect's structures."]}}